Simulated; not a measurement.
{"formula": "K2MgMnF6", "space_group": "P4/mmm", "property": "relaxed structure and formation energy", "method": {"name": "r²SCAN+U (U = 1.7 eV on Mn)", "program": "dft", "known_error": "On oxides and halides with a U in our tests, it missed measured formation enthalpies by 0.03 eV per atom and volumes by 1% on average. Its competing phases and elements may have used any of our builds. Put on one zero, their energies agreed within 0.13 meV per atom in nine of ten, but about one magnetic run in fifty ended in another state."}, "notes": ["A learned potential took the relaxation's first steps, and DFT finished it. No distortion of lower symmetry was looked for, except any that an order of spins or orbitals brings, so the crystal may be unstable against one.", "The hull is built from a list of measured and predicted phases of these elements, in the same method. Most of those were relaxed by a learned potential and then loosely by DFT, which in a few left the potential's cell as it was.", "The energies of the metals with a U, and of O₂, F₂ and Cl₂, each have a shift that is fitted to measured formation enthalpies.", "In our tests on fluorides of Cr and Co, the method favoured the metal's higher valence by about 0.2 eV per metal atom, which bears on the energy above the hull.", "A label such as F1 counts that element's sites, in the structure's order.", "The formation energy is relative to bcc K, hcp Mg, Mn's fitted energy and F₂'s fitted energy.", "Its gap is called direct or indirect in the zone of the magnetic cell, which is twice as large as the crystal's primitive cell and folds its bands.", "In our tests on five chlorides and bromides, the gap in r²SCAN with a U was up to 1.5 eV too narrow. We have tested no fluoride, whose gap may be several eV too narrow.", "r²SCAN+U can choose the wrong magnetic order, or give one to a crystal that really has none."], "values": {"formation_energy_eV_per_atom": -3.308, "energy_above_hull_meV_per_atom": 6, "band_gap_eV": 4.59, "gap_is_direct": false, "least_direct_gap_eV": 4.73, "density_g_per_cm3": 3.3, "volume_Å3_per_atom": 13.67, "magnetic_order": "antiferromagnetic", "kind_of_order_is_decided_in_this_method": true, "net_moment_μB_per_formula_unit": 0.0, "dimensions_of_bonding": 3, "is_polar": false, "nearest_neighbours_Å": {"Mg–F": 1.97, "Mn–F": 2.05, "K–F": 2.89}, "neighbours": {"K": "12 F at 2.89 Å [KF₁₂ cuboctahedron]", "Mg": "6 F (4 at 1.97 and 2 at 2.05 Å) [MgF₆ octahedron]", "Mn": "6 F (2 at 2.05 and 4 at 2.11 Å) [MnF₆ octahedron]", "F1": "2 Mg at 2.05 Å (180° apart) and 4 K at 2.89 Å", "F2": "2 Mn at 2.05 Å (180° apart) and 4 K at 2.89 Å", "F3": "1 Mg at 1.97 Å, 1 Mn at 2.11 Å and 4 K at 2.89 Å"}, "shortest_distances_of_other_pairs_Å": {"K–Mg": 3.54, "K–Mn": 3.54}, "lowest_mixture_of_other_formulas": [{"formula": "KMgF3", "space_group": "Pm-3m", "share_of_atoms": 0.5, "formation_energy_eV_per_atom": -3.59, "structure_is_from": "the Materials Project"}, {"formula": "KMnF3", "space_group": "I4/mcm", "share_of_atoms": 0.5, "formation_energy_eV_per_atom": -3.037, "structure_is_from": "the Materials Project"}], "energy_above_that_mixture_meV_per_atom": 6}, "structure": {"cell": {"a": 5.776, "c": 4.099}, "sites": [["K", "2e", 0, 0.5, 0.5], ["Mg", "1a", 0, 0, 0], ["Mn", "1c", 0.5, 0.5, 0], ["F", "1b", 0, 0, 0.5], ["F", "1d", 0.5, 0.5, 0.5], ["F", "4j", 0.2414, 0.2414, 0]], "relaxed_in": "r²SCAN+U (U = 1.7 eV on Mn)", "before_relaxation": {"source": "a calculated one, made by putting other elements into a structure from the Materials Project or the Crystallography Open Database and relaxing it with the learned potential PET-OMat", "space_group": "P4/mmm", "cell": {"a": 5.879, "c": 4.164}, "sites": [["K", "2e", 0, 0.5, 0.5], ["Mg", "1a", 0, 0, 0], ["Mn", "1c", 0.5, 0.5, 0], ["F", "1b", 0, 0, 0.5], ["F", "1d", 0.5, 0.5, 0.5], ["F", "4j", 0.2417, 0.2417, 0]]}}, "notes_on_the_results": {"notes": ["Through its 6 F, Mg shares corners with 2 Mg (Mg–F–Mg 180°) and 4 Mn. Through its 6 F, Mn shares corners with 4 Mg and 2 Mn (Mn–F–Mn 180°). That count leaves out K.", "Another structure of this formula, one from Alexandria in space group Fm-3m, lies 4 meV per atom below the crystal, which counts as a tie, and has nearly the same volume.", "Occupations of the d shells' natural orbitals, out of 1 for each spin, with U = 1.7 eV on Mn: Mn, majority 1.00 × 4, 0.99 and minority 0.08, 0.07, 0.03 × 3."]}, "run_times": {"relaxation_and_ground_state": ["r²SCAN+U single point, 12 runs (spin-polarised): from 11 s (10 atoms, 48 k-points, light settings) to 34 s (10 atoms, 384 k-points) on 4 vCPUs (Intel Xeon), summing to 3.6 min.", "r²SCAN+U single point (20 atoms, 192 k-points, spin-polarised): 14 s on 16 vCPUs (Intel Xeon).", "r²SCAN+U relaxation (10 atoms, 72 k-points, spin-polarised, 5 steps): 20 s on 4 vCPUs (Intel Xeon).", "r²SCAN+U single point with band energies, 2 runs (20 atoms, 192 k-points, spin-polarised): 13 s (bands at 18 k-points) and 24 s (bands at 37 k-points) on 16 vCPUs (Intel Xeon).", "Together these used 29 vCPU-minutes."]}}